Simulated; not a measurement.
{"formula": "Ba7H12Cl2", "space_group": "P-6", "property": "spin–orbit splittings at the band edges", "method": {"name": "r²SCAN with spin–orbit coupling", "program": "dft", "known_error": "In our tests on 11 semiconductors with no atom heavier than tellurium, r²SCAN's split-off energies were typically 5% under the measured ones (in Carrier and Wei, arXiv:cond-mat/0403409), while its gaps are usually too narrow, and its spin splittings have had only one test against measurement (Sakano et al., arXiv:1205.3005)."}, "notes": ["The bands, and so the gap, were made self-consistent with spin–orbit coupling, with no atom moved.", "The remaining notes are on the crystal's structure and ground state.", "The gap in r²SCAN is typically 20 to 30% too narrow, by our tests."], "structure": {"cell": {"a": 10.667, "c": 4.224}, "sites": [["Ba", "1a", 0, 0, 0], ["Ba", "3j", 0.4125, 0.11, 0], ["Ba", "3k", 0.1191, 0.7166, 0.5], ["H", "3j", 0.12, 0.277, 0], ["H", "3j", 0.4256, 0.3667, 0], ["H", "3k", 0.049, 0.4389, 0.5], ["H", "3k", 0.2165, 0.1105, 0.5], ["Cl", "1c", "1/3", "2/3", 0], ["Cl", "1f", "2/3", "1/3", 0.5]], "relaxed_in": "r²SCAN", "starting_structure": "a calculated one from the Alexandria database"}, "values": {"r²SCAN_gap_without_the_coupling_eV": 3.82, "r²SCAN_gap_with_the_coupling_eV": 3.81, "valence_top_at": "Γ", "conduction_bottom_at": "M", "valence_spin_splitting_meV": 0, "valence_spin_splitting_coefficient_α_eV_Å": "under 0.05", "conduction_spin_splitting_meV": 0, "conduction_spin_splitting_coefficient_α_eV_Å": "under 0.05"}, "ground_state": {"method": "r²SCAN", "program": "dft", "energy_above_hull_meV_per_atom": 0, "magnetic_order": "none"}, "notes_on_the_results": {"notes": ["Without the coupling, neither edge is a threefold level that lies clear of the other bands, so no split-off energy is given.", "Spins at the valence edge: the band's two branches lie within 1 meV of each other. Near Γ they have no splitting that is linear in k, or one with a coefficient under 0.05 eV Å. The fit gives about 0.015, which is too small to be resolved here.", "Spins at the conduction edge: the band's two branches lie within 1 meV of each other. Near M they have no splitting that is linear in k, or one with a coefficient under 0.05 eV Å. The fit gives about 0.011, which is too small to be resolved here."]}, "run_times": {"this_property": ["r²SCAN+SOC single point with band energies (21 atoms, 54 k-points, with a search for the band edges over many further k-points): 41 s on 16 vCPUs (AMD EPYC)."]}}